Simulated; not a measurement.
{"series": "A molecule parts over two of the surface's atoms (the etchant: HCl; the proton's relay: none; the earlier steps: 1 × HCl on one anion; the atoms to which its halves are drawn: a cation and NH)", "what_changes": "the surface and its site", "about": "These values are gathered from the members' own records, and the series may have further members that aren't given here. A pair of members is compared in the methods that have both. The methods disagree on it if two put it in opposite orders, each by more than any stated margin, and it's otherwise too close to tell if one is within that margin. Signs are counted likewise. A percentage is null where the mean size is within the margin. Agreement between methods doesn't show that they're right.", "quantities": [{"quantity": "the barrier from the lowest earlier minimum on the surface to the saddle, in eV", "methods_and_checks": ["Plane-wave PAW DFT on slabs in the DFT code, with no zero-point terms. A learned potential proposed the structures, r²SCAN+rVV10 converged them, and any other method is a single point on those. This sort of step hasn't been checked against measurements. Where 17 saddles from the same search were set against experiments, mostly for small molecules on silicon and metals, r²SCAN+rVV10's energy from the gas was off by 0.38 eV on average (70% of their mean size), and too low in 16. In a related check of 14 measured bonds of H, O, Cl and I atoms to metals, r²SCAN+rVV10 overbound by a mean 12% (28% in the four with a halogen), where RPBE erred by 5%. RPBE has no dispersion term, so can put a state that dispersion binds, as it does a large adsorbed molecule, far too high. The methods' agreement is therefore also counted without it."], "members": [{"member": "bare TiN(100); Ti and NH", "note": "Its path leads to Cl (on 1 Ti) + *NH–H, in a form 0.71 eV above the lowest product found in r²SCAN+rVV10. The barrier to that one wasn't calculated.", "r²SCAN+rVV10": 0.85, "rev-vdW-DF2": 0.83, "RPBE": 0.77}, {"member": "bare ZrN(100); Zr and NH", "r²SCAN+rVV10": 0.75, "rev-vdW-DF2": 0.73, "RPBE": 0.67}, {"member": "bare cubic TaN(100), distorted; Ta and NH", "note": "Its own record lists a doubt. It counts from an adsorbed form off the path, and 0.69 eV of it in r²SCAN+rVV10 is only the rise from there to the path's start.", "r²SCAN+rVV10": 0.96, "rev-vdW-DF2": 0.91, "RPBE": 0.77}, {"member": "bare tetragonal W₂N(001), of the β-Mo₂N type; W and NH", "note": "Its own record lists a doubt. Its path starts with one bond already parted, for which no saddle was located. Its path leads to Cl (on 2 W) + *NH–H, in a form 1.89 eV above the lowest product found in r²SCAN+rVV10. The barrier to that one wasn't calculated.", "r²SCAN+rVV10": 1.58, "rev-vdW-DF2": 1.55, "RPBE": 1.54}, {"member": "bare β-Mo₂N(001); Mo and NH", "note": "Its own record lists a doubt. Its path starts with one bond already parted, for which no saddle was located. Its path leads to Cl (on 2 Mo) + *NH–H, in a form 1.13 eV above the lowest product found in r²SCAN+rVV10. The barrier to that one wasn't calculated.", "r²SCAN+rVV10": 1.32, "rev-vdW-DF2": 1.4, "RPBE": 1.37}], "agreement": {"margin": 0.03, "all methods but RPBE": {"on_each_member's_sign": {"agree": 5, "disagree": 0}, "on_each_pair's_order": {"agree": 10, "disagree": 0}}, "all methods": {"on_each_member's_sign": {"agree": 5, "disagree": 0}, "on_each_pair's_order": {"agree": 9, "disagree": 0, "too_close_to_tell": 1}}, "rev-vdW-DF2 against r²SCAN+rVV10": {"on_each_member's_sign": {"agree": 5, "disagree": 0}, "on_each_pair's_order": {"agree": 10, "disagree": 0}, "mean_difference": -0.008, "mean_absolute_difference_as_percent_of_the_mean_size": 3.7, "mean_absolute_difference_in_changes_between_members_as_percent_of_their_mean_size": 12.7}, "RPBE against r²SCAN+rVV10": {"on_each_member's_sign": {"agree": 5, "disagree": 0}, "on_each_pair's_order": {"agree": 9, "disagree": 0, "too_close_to_tell": 1}, "mean_difference": -0.068, "mean_absolute_difference_as_percent_of_the_mean_size": 8.1, "mean_absolute_difference_in_changes_between_members_as_percent_of_their_mean_size": 24.4}}}, {"quantity": "the largest rise on the whole way from the reactants to the products, any desorption included, in eV", "methods_and_checks": ["Plane-wave PAW DFT on slabs in the DFT code, with no zero-point terms. A learned potential proposed the structures, r²SCAN+rVV10 converged them, and any other method is a single point on those. This sort of step hasn't been checked against measurements. Where 17 saddles from the same search were set against experiments, mostly for small molecules on silicon and metals, r²SCAN+rVV10's energy from the gas was off by 0.38 eV on average (70% of their mean size), and too low in 16. In a related check of 14 measured bonds of H, O, Cl and I atoms to metals, r²SCAN+rVV10 overbound by a mean 12% (28% in the four with a halogen), where RPBE erred by 5%. RPBE has no dispersion term, so can put a state that dispersion binds, as it does a large adsorbed molecule, far too high. The methods' agreement is therefore also counted without it."], "members": [{"member": "bare TiN(100); Ti and NH", "note": "Its path leads to Cl (on 1 Ti) + *NH–H, in a form 0.71 eV above the lowest product found in r²SCAN+rVV10. The barrier to that one wasn't calculated.", "r²SCAN+rVV10": 0.85, "rev-vdW-DF2": 0.83, "RPBE": 0.77}, {"member": "bare ZrN(100); Zr and NH", "r²SCAN+rVV10": 0.75, "rev-vdW-DF2": 0.73, "RPBE": 0.67}, {"member": "bare cubic TaN(100), distorted; Ta and NH", "note": "Its own record lists a doubt. It counts from an adsorbed form off the path, and 0.69 eV of it in r²SCAN+rVV10 is only the rise from there to the path's start.", "r²SCAN+rVV10": 0.96, "rev-vdW-DF2": 0.91, "RPBE": 0.77}, {"member": "bare tetragonal W₂N(001), of the β-Mo₂N type; W and NH", "note": "Its own record lists a doubt. Its path starts with one bond already parted, for which no saddle was located. Its path leads to Cl (on 2 W) + *NH–H, in a form 1.89 eV above the lowest product found in r²SCAN+rVV10. The barrier to that one wasn't calculated.", "r²SCAN+rVV10": 1.58, "rev-vdW-DF2": 1.55, "RPBE": 1.54}, {"member": "bare β-Mo₂N(001); Mo and NH", "note": "Its own record lists a doubt. Its path starts with one bond already parted, for which no saddle was located. Its path leads to Cl (on 2 Mo) + *NH–H, in a form 1.13 eV above the lowest product found in r²SCAN+rVV10. The barrier to that one wasn't calculated.", "r²SCAN+rVV10": 1.32, "rev-vdW-DF2": 1.4, "RPBE": 1.37}], "agreement": {"margin": 0.03, "all methods but RPBE": {"on_each_member's_sign": {"agree": 5, "disagree": 0}, "on_each_pair's_order": {"agree": 10, "disagree": 0}}, "all methods": {"on_each_member's_sign": {"agree": 5, "disagree": 0}, "on_each_pair's_order": {"agree": 9, "disagree": 0, "too_close_to_tell": 1}}, "rev-vdW-DF2 against r²SCAN+rVV10": {"on_each_member's_sign": {"agree": 5, "disagree": 0}, "on_each_pair's_order": {"agree": 10, "disagree": 0}, "mean_difference": -0.008, "mean_absolute_difference_as_percent_of_the_mean_size": 3.7, "mean_absolute_difference_in_changes_between_members_as_percent_of_their_mean_size": 12.7}, "RPBE against r²SCAN+rVV10": {"on_each_member's_sign": {"agree": 5, "disagree": 0}, "on_each_pair's_order": {"agree": 9, "disagree": 0, "too_close_to_tell": 1}, "mean_difference": -0.068, "mean_absolute_difference_as_percent_of_the_mean_size": 8.1, "mean_absolute_difference_in_changes_between_members_as_percent_of_their_mean_size": 24.4}}}, {"quantity": "the saddle's energy from the gas, in eV", "methods_and_checks": ["Plane-wave PAW DFT on slabs in the DFT code, with no zero-point terms. A learned potential proposed the structures, r²SCAN+rVV10 converged them, and any other method is a single point on those. This sort of step hasn't been checked against measurements. Where 17 saddles from the same search were set against experiments, mostly for small molecules on silicon and metals, r²SCAN+rVV10's energy from the gas was off by 0.38 eV on average (70% of their mean size), and too low in 16. In a related check of 14 measured bonds of H, O, Cl and I atoms to metals, r²SCAN+rVV10 overbound by a mean 12% (28% in the four with a halogen), where RPBE erred by 5%. RPBE has no dispersion term, so can put a state that dispersion binds, as it does a large adsorbed molecule, far too high. The methods' agreement is therefore also counted without it."], "members": [{"member": "bare TiN(100); Ti and NH", "note": "Its path leads to Cl (on 1 Ti) + *NH–H, in a form 0.71 eV above the lowest product found in r²SCAN+rVV10. The barrier to that one wasn't calculated.", "r²SCAN+rVV10": -0.13, "rev-vdW-DF2": -0.04, "RPBE": 0.4}, {"member": "bare ZrN(100); Zr and NH", "r²SCAN+rVV10": -0.31, "rev-vdW-DF2": -0.22, "RPBE": 0.19}, {"member": "bare cubic TaN(100), distorted; Ta and NH", "note": "Its own record lists a doubt.", "r²SCAN+rVV10": -0.06, "rev-vdW-DF2": 0.0, "RPBE": 0.45}, {"member": "bare tetragonal W₂N(001), of the β-Mo₂N type; W and NH", "note": "Its own record lists a doubt. Its path starts with one bond already parted, for which no saddle was located. Its path leads to Cl (on 2 W) + *NH–H, in a form 1.89 eV above the lowest product found in r²SCAN+rVV10. The barrier to that one wasn't calculated. ", "r²SCAN+rVV10": -1.26, "rev-vdW-DF2": -0.93, "RPBE": -0.28}, {"member": "bare β-Mo₂N(001); Mo and NH", "note": "Its own record lists a doubt. Its path starts with one bond already parted, for which no saddle was located. Its path leads to Cl (on 2 Mo) + *NH–H, in a form 1.13 eV above the lowest product found in r²SCAN+rVV10. The barrier to that one wasn't calculated.", "r²SCAN+rVV10": -1.16, "rev-vdW-DF2": -0.91, "RPBE": -0.24}], "agreement": {"margin": 0.03, "all methods but RPBE": {"on_each_member's_sign": {"agree": 4, "disagree": 0, "too_close_to_tell": 1}, "on_each_pair's_order": {"agree": 9, "disagree": 0, "too_close_to_tell": 1}}, "all methods": {"on_each_member's_sign": {"agree": 2, "disagree": 3}, "on_each_pair's_order": {"agree": 9, "disagree": 0, "too_close_to_tell": 1}}, "rev-vdW-DF2 against r²SCAN+rVV10": {"on_each_member's_sign": {"agree": 4, "disagree": 0, "too_close_to_tell": 1}, "on_each_pair's_order": {"agree": 9, "disagree": 0, "too_close_to_tell": 1}, "mean_difference": 0.164, "mean_absolute_difference_as_percent_of_the_mean_size": 28.1, "mean_absolute_difference_in_changes_between_members_as_percent_of_their_mean_size": 20.4}, "RPBE against r²SCAN+rVV10": {"on_each_member's_sign": {"agree": 2, "disagree": 3}, "on_each_pair's_order": {"agree": 10, "disagree": 0}, "mean_difference": 0.688, "mean_absolute_difference_as_percent_of_the_mean_size": 117.8, "mean_absolute_difference_in_changes_between_members_as_percent_of_their_mean_size": 39.9}}}, {"quantity": "the adsorption energy, in eV", "methods_and_checks": ["Plane-wave PAW DFT on slabs in the DFT code, with no zero-point terms. A learned potential proposed the structures, r²SCAN+rVV10 converged them, and any other method is a single point on those. This sort of step hasn't been checked against measurements. Where 17 saddles from the same search were set against experiments, mostly for small molecules on silicon and metals, r²SCAN+rVV10's energy from the gas was off by 0.38 eV on average (70% of their mean size), and too low in 16. In a related check of 14 measured bonds of H, O, Cl and I atoms to metals, r²SCAN+rVV10 overbound by a mean 12% (28% in the four with a halogen), where RPBE erred by 5%. RPBE has no dispersion term, so can put a state that dispersion binds, as it does a large adsorbed molecule, far too high. The methods' agreement is therefore also counted without it."], "members": [{"member": "bare TiN(100); Ti and NH", "r²SCAN+rVV10": -0.98, "rev-vdW-DF2": -0.87, "RPBE": -0.38}, {"member": "bare ZrN(100); Zr and NH", "r²SCAN+rVV10": -1.05, "rev-vdW-DF2": -0.95, "RPBE": -0.49}, {"member": "bare cubic TaN(100), distorted; Ta and NH", "note": "Its own record lists a doubt.", "r²SCAN+rVV10": -1.02, "rev-vdW-DF2": -0.91, "RPBE": -0.32}], "agreement": {"margin": 0.03, "all methods but RPBE": {"on_each_member's_sign": {"agree": 3, "disagree": 0}, "on_each_pair's_order": {"agree": 2, "disagree": 0, "too_close_to_tell": 1}}, "all methods": {"on_each_member's_sign": {"agree": 3, "disagree": 0}, "on_each_pair's_order": {"agree": 1, "disagree": 1, "too_close_to_tell": 1}}, "rev-vdW-DF2 against r²SCAN+rVV10": {"on_each_member's_sign": {"agree": 3, "disagree": 0}, "on_each_pair's_order": {"agree": 2, "disagree": 0, "too_close_to_tell": 1}, "mean_difference": 0.107, "mean_absolute_difference_as_percent_of_the_mean_size": 10.5, "mean_absolute_difference_in_changes_between_members_as_percent_of_their_mean_size": 14.3}, "RPBE against r²SCAN+rVV10": {"on_each_member's_sign": {"agree": 3, "disagree": 0}, "on_each_pair's_order": {"agree": 1, "disagree": 1, "too_close_to_tell": 1}, "mean_difference": 0.62, "mean_absolute_difference_as_percent_of_the_mean_size": 61.0, "mean_absolute_difference_in_changes_between_members_as_percent_of_their_mean_size": 200.0}}}, {"quantity": "the reaction energy, in eV", "methods_and_checks": ["Plane-wave PAW DFT on slabs in the DFT code, with no zero-point terms. A learned potential proposed the structures, r²SCAN+rVV10 converged them, and any other method is a single point on those. This sort of step hasn't been checked against measurements. Where 17 saddles from the same search were set against experiments, mostly for small molecules on silicon and metals, r²SCAN+rVV10's energy from the gas was off by 0.38 eV on average (70% of their mean size), and too low in 16. In a related check of 14 measured bonds of H, O, Cl and I atoms to metals, r²SCAN+rVV10 overbound by a mean 12% (28% in the four with a halogen), where RPBE erred by 5%. RPBE has no dispersion term, so can put a state that dispersion binds, as it does a large adsorbed molecule, far too high. The methods' agreement is therefore also counted without it."], "members": [{"member": "bare TiN(100); Ti and NH", "note": "Its path ends as Cl (on 1 Ti) + *NH–H. It's to the lowest product found, which is at another bond or site than the path. The path's own is -0.56 eV in r²SCAN+rVV10. The lowest product also has Ti82–Cl105 formed, and Ti58–N92, Ti79–N92, Ti83–N92 and Ti83–Cl105 parted, which its energy includes. The lowest product found is another form of Cl (on 1 Ti) + *NH–H. ", "r²SCAN+rVV10": -1.28, "rev-vdW-DF2": -1.07, "RPBE": -0.93}, {"member": "bare ZrN(100); Zr and NH", "note": "Its path ends as Cl (on 1 Zr) + *NH–H.", "r²SCAN+rVV10": -2.29, "rev-vdW-DF2": -1.89, "RPBE": -1.81}, {"member": "bare cubic TaN(100), distorted; Ta and NH", "note": "Its own record lists a doubt. Its path ends as Cl (on 1 Ta) + *NH–H.", "r²SCAN+rVV10": -2.42, "rev-vdW-DF2": -2.16, "RPBE": -1.76}, {"member": "bare tetragonal W₂N(001), of the β-Mo₂N type; W and NH", "note": "Its own record lists a doubt. Its path ends as Cl (on 2 W) + *NH–H. It's to the lowest product found, which is at another bond or site than the path. The path's own is -1.28 eV in r²SCAN+rVV10, from a higher form of the surface. The lowest product also has W90–Cl97 formed, and W77–N81, N81–W94 and W93–Cl97 parted, compared with the higher form of the surface. The lowest product found is another form of Cl (on 2 W) + *NH–H. This value counts from a form of the surface 0.23 eV below the prepared one in r²SCAN+rVV10. ", "r²SCAN+rVV10": -3.0, "rev-vdW-DF2": -2.63, "RPBE": -2.02}, {"member": "bare β-Mo₂N(001); Mo and NH", "note": "Its own record lists a doubt. Its path ends as Cl (on 2 Mo) + *NH–H. It's to the lowest product found, which is at another bond or site than the path. The path's own is -1.54 eV in r²SCAN+rVV10. The lowest product also has Mo95–Cl97 formed, and Mo80–N81 and N81–Mo94 parted, which its energy includes. The lowest product found is another form of Cl (on 2 Mo) + *NH–H.", "r²SCAN+rVV10": -2.67, "rev-vdW-DF2": -2.32, "RPBE": -1.74}], "agreement": {"margin": 0.03, "all methods but RPBE": {"on_each_member's_sign": {"agree": 5, "disagree": 0}, "on_each_pair's_order": {"agree": 10, "disagree": 0}}, "all methods": {"on_each_member's_sign": {"agree": 5, "disagree": 0}, "on_each_pair's_order": {"agree": 7, "disagree": 2, "too_close_to_tell": 1}}, "rev-vdW-DF2 against r²SCAN+rVV10": {"on_each_member's_sign": {"agree": 5, "disagree": 0}, "on_each_pair's_order": {"agree": 10, "disagree": 0}, "mean_difference": 0.318, "mean_absolute_difference_as_percent_of_the_mean_size": 13.6, "mean_absolute_difference_in_changes_between_members_as_percent_of_their_mean_size": 12.8}, "RPBE against r²SCAN+rVV10": {"on_each_member's_sign": {"agree": 5, "disagree": 0}, "on_each_pair's_order": {"agree": 7, "disagree": 2, "too_close_to_tell": 1}, "mean_difference": 0.68, "mean_absolute_difference_as_percent_of_the_mean_size": 29.2, "mean_absolute_difference_in_changes_between_members_as_percent_of_their_mean_size": 44.8}}}]}